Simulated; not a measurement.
{"formula": "ScCu", "space_group": "Pm-3m", "property": "surface energy and work function", "of": {"face": "(1 1 1)", "terminations": ["Sc, with Cu at 0.93 Å beneath it as cut", "Cu, with Sc at 0.93 Å beneath it as cut"]}, "method": {"name": "r²SCAN on a slab", "program": "dft", "known_error": "In our r²SCAN tests, work functions were 0.2 eV too low on average and up to 0.7 (37 faces of 16 crystals), and five elements' mean surface energies within 21% of measurement; compounds' are untested."}, "notes": ["The surface stress is rough: in our test on one face of a metal, it went from 0.8 to 1.9 N/m with the mesh and the thickness.", "The cut breaks 33.1 Sc–Cu (2.80 Å), 16.5 Cu–Cu (3.24 Å) and 16.5 Sc–Sc (3.24 Å) bonds per nm², for the two new faces together.", "The slab's two sides differ, so its energy and stress are their means, and any pair of numbers is in the order of the terminations.", "The slab is bare and stoichiometric. A learned potential (PET-OMat) chose its cut and starting positions, from which r²SCAN relaxed it, with its middle held. A reconstruction may have been missed, and no other thickness was tried."], "caution": "The crystal's structure or ground state is in some doubt; see the notes after the results.", "values": {"mean_surface_energy_J_per_m2": 1.57, "work_function_eV": [2.73, 3.51], "mean_tensile_surface_stress_averaged_over_directions_N_per_m": 1.3, "outer_atoms_move_out_from_slab_middle_A": [{"Sc": -0.05}, {"Cu": -0.41}]}, "structure": {"cell": {"a": 3.236}, "sites": [["Sc", "1a", 0, 0, 0], ["Cu", "1b", 0.5, 0.5, 0.5]], "relaxed_in": "r²SCAN", "starting_structure": "a measured one from the Crystallography Open Database", "slab": {"atoms": 16, "thickness_A": 14.9, "surface_cell": {"a": 4.58, "b": 4.58, "gamma": 60.0}}}, "ground_state": {"method": "r²SCAN", "program": "dft", "energy_above_hull_meV_per_atom": 0, "magnetic_order": "none"}, "notes_on_the_results": {"notes": ["Another cut of this face gives 1.55 J/m².", "The remaining notes are on the crystal's structure and ground state.", "Learned potentials relaxed some other structures of this formula and put them higher, and DFT didn't calculate them, so one may still be lower."]}, "run_times": {"this_property": ["The learned potential PET-OMat, first guess at the structure, which DFT may not use (2 atoms): 9 s on 4 vCPUs (Intel Xeon).", "The learned potential PET-OMat, screening and relaxations of candidate slabs, 3 runs (at most 112 atoms): from 21 s (1 face) to 66 s (7 faces) on 16 vCPUs (AMD EPYC), summing to 1.8 min.", "r²SCAN relaxation in a fixed cell, 2 runs (cell with vacuum): 34 s (14 atoms, 96 k-points, 5 steps) and 80 s (10 atoms, 144 k-points, 4 steps) on 4 vCPUs.", "r²SCAN relaxation in a fixed cell, 2 runs (cell with vacuum): 10 s (16 atoms, 64 k-points, 5 steps) and 33 s (32 atoms, 40 k-points, 4 steps) on 16 vCPUs (AMD EPYC).", "r²SCAN single point, 7 runs: from 6 s (2 atoms, 6,069 k-points) to 63 s (4 atoms, 2,940 k-points) on 4 vCPUs, summing to 4.7 min.", "r²SCAN single point (32 atoms, 84 k-points, cell with vacuum): 30 s on 16 vCPUs (AMD EPYC).", "Together these used 75 vCPU-minutes.", "These runs were for 4 cuts of its faces together."]}}